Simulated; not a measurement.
{"formula": "HfPt", "space_group": "Cmcm", "property": "plasma frequency and Fermi velocity", "method": {"name": "r²SCAN", "program": "The DFT code and BoltzTraP2 26.3.1", "known_error": "In our tests on 28 metals, its plasma frequencies missed the measured ones by 13% in the median and were mostly too high, most of all in the magnets Fe and FeSn, at 1.7 and 2.6 times the measured."}, "notes": ["BoltzTraP2 interpolated the bands from 1120 irreducible k-points. The sums over the Fermi surface are at 300 K, without spin–orbit coupling. The plasma frequency is Drude's, unscreened. All electrons are taken to have one mean free path λ, which isn't calculated. Correlations that make electrons heavier are left out."], "structure": {"cell": {"a": 3.381, "b": 10.321, "c": 4.277}, "sites": [["Hf", "4c", 0, 0.1421, 0.25], ["Pt", "4c", 0, 0.4074, 0.25]], "relaxed_in": "r²SCAN", "starting_structure": "a calculated one from the Materials Project"}, "values": {"plasma_frequency_eV": 4.02, "rms_fermi_velocity_1e5_m_per_s": 5.43, "resistivity_times_mean_free_path_1e-16_ohm_m2": 17.4, "lowest_plasma_frequency_eV": 3.44, "highest_plasma_frequency_eV": 4.77, "resistivity_times_mean_free_path_along_best_axis_1e-16_ohm_m2": 13.1, "resistivity_times_mean_free_path_along_worst_axis_1e-16_ohm_m2": 20.9}, "ground_state": {"method": "r²SCAN", "program": "dft", "energy_above_hull_meV_per_atom": 0, "magnetic_order": "none"}, "notes_on_the_results": {"notes": ["The plasma frequency is 4.77 eV along a, 3.74 along c and 3.44 along b, with a root mean square of 4.02.", "The resistivity times λ is 13.1 × 10⁻¹⁶ Ω m² along a, 20.7 along c and 20.9 along b, with a harmonic mean of 17.4."]}, "run_times": {"this_property": ["r²SCAN single point with band energies, 4 runs (4 atoms, 576 k-points): from 8 s (bands at 192 k-points) to 15 s (bands at 320 k-points) on 4 vCPUs (AMD EPYC), summing to 50 s.", "r²SCAN single point with band energies (4 atoms, 576 k-points, bands at 1,120 k-points): 8 s on 16 vCPUs (AMD EPYC).", "BoltzTraP2, band interpolation and Boltzmann transport, 3 runs (4 atoms, 4 bands): from 5 s (192 irreducible k-points) to 12 s (1,120 irreducible k-points) on 4 vCPUs (Intel Xeon), summing to 25 s.", "Together these used 7.1 vCPU-minutes."]}}